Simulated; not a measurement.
{"formula": "C9H20LiN3O2S", "space_group": "P-1", "property": "relaxed structure and formation energy", "method": {"name": "r²SCAN+rVV10", "program": "dft", "known_error": "On molecular and organic crystals with hydrogen in our tests, none with a Hubbard U, it put 14 formation energies 0.1 eV per atom below their measured enthalpies, and made volumes 5% too small, on average. Its competing phases and elements may have used any of our builds. Put on one zero, their energies agreed within 0.13 meV per atom in nine of ten, but about one magnetic run in fifty ended in another state."}, "notes": ["The hull is built from a list of measured and predicted phases of these elements, in the same method. Most of those were relaxed by a learned potential and then loosely by DFT, which in a few left the potential's cell as it was.", "The formation energy leaves out zero-point energy, which matters with so much hydrogen.", "The cohesive energy is relative to free atoms, and not to free molecules.", "An organic compound can lie far above the hull and still keep, since its bonds change only over high barriers.", "The groups are judged by their atoms' distances, and leave out bonds to metals.", "A label such as C1 counts that element's sites, in the structure's order.", "The formation energy is relative to bcc Li, graphite, O₂ molecules, N₂ molecules, H₂ molecules and orthorhombic S₈.", "Our list of phases has no other structure of this formula, so none was compared.", "In a crystal of molecules, the gap in r²SCAN+rVV10 was typically 35 to 45% narrower than by G₀W₀ in our tests."], "values": {"formation_energy_eV_per_atom": -0.247, "energy_above_hull_meV_per_atom": 196, "cohesive_energy_eV_per_atom": 4.16, "band_gap_eV": 4.24, "gap_is_direct": false, "least_direct_gap_eV": 4.26, "density_g_per_cm3": 1.25, "volume_Å3_per_atom": 8.92, "magnetic_order": "none", "covalent_groups_of_non_metals_per_formula_unit": {"C6H16N2": 1, "C3H4NO2S": 1}, "dimensions_of_bonding": 0, "is_polar": false, "nearest_neighbours_Å": {"C–H": 1.08, "C–N": 1.17, "O–S": 1.45, "Li–O": 1.89}, "neighbours": {"Li": "1 O at 1.89 Å and 3 N (1 at 1.97 and 2 at 2.11 Å) [LiON₃, with angles of 88 to 119°]", "C1, C2, C3 and C8": "3 H at 1.09 to 1.10 Å and 1 N at 1.46 Å", "C4": "1 N at 1.17 Å and 1 C at 1.37 Å (N–C–C 178°)", "C5 and C7": "2 H at 1.09 to 1.10 Å (106 to 108° apart), 1 N at 1.47 Å and 1 C at 1.52 Å (N–C–C 111°)", "C6": "1 H at 1.08 Å, 1 C at 1.37 Å and 1 S at 1.68 Å (C–C–S 120°)", "C9": "3 H at 1.09 Å and 1 S at 1.78 Å", "O1": "1 S at 1.46 Å and 1 Li at 1.89 Å", "O2": "1 S at 1.45 Å", "N1 and N3": "3 C at 1.46 to 1.47 Å and 1 Li at 2.11 Å", "N2": "1 C at 1.17 Å and 1 Li at 1.97 Å", "H1, H2, H3, H4, H5, H6, H7, H8, H9, H10, H11, H12, H13, H14, H15, H16, H17, H18, H19 and H20": "1 C at 1.08 to 1.10 Å", "S": "2 O at 1.45 and 1.46 Å (118° apart) and 2 C at 1.68 and 1.78 Å"}, "lowest_mixture_of_other_formulas": [{"formula": "(NH4)2S", "space_group": "Fm-3m", "share_of_atoms": 0.306, "formation_energy_eV_per_atom": -0.377, "structure_is_from": "OQMD"}, {"formula": "CH4", "space_group": "I-43m", "share_of_atoms": 0.278, "formation_energy_eV_per_atom": -0.258, "structure_is_from": "the Materials Project"}, {"formula": "C", "share_of_atoms": 0.181}, {"formula": "NH3·H2O", "space_group": "Pbca", "share_of_atoms": 0.097, "formation_energy_eV_per_atom": -0.675}, {"formula": "Li2CO3", "space_group": "C2/c", "share_of_atoms": 0.083, "formation_energy_eV_per_atom": -2.05, "structure_is_from": "the Materials Project"}, {"formula": "NH3", "space_group": "P2_13", "share_of_atoms": 0.056, "formation_energy_eV_per_atom": -0.365, "structure_is_from": "the Materials Project"}], "energy_above_that_mixture_meV_per_atom": 196}, "structure": {"cell": {"a": 8.517, "b": 8.586, "c": 10.638, "alpha": 84.73, "beta": 70.01, "gamma": 61.88}, "sites": [["Li", "2i", 0.0206, 0.3205, 0.3358], ["C", "2i", 0.1151, 0.8104, 0.8326], ["C", "2i", 0.1522, 0.9591, 0.2149], ["C", "2i", 0.1774, 0.5237, 0.1345], ["C", "2i", 0.1871, 0.1958, 0.563], ["C", "2i", 0.1893, 0.1796, 0.068], ["C", "2i", 0.2853, 0.1684, 0.6483], ["C", "2i", 0.3357, 0.2036, 0.1028], ["C", "2i", 0.3758, 0.354, 0.2605], ["C", "2i", 0.4205, 0.7364, 0.4501], ["O", "2i", 0.2271, 0.4898, 0.631], ["O", "2i", 0.3691, 0.3123, 0.7993], ["N", "2i", 0.0622, 0.1451, 0.1871], ["N", "2i", 0.0993, 0.2226, 0.492], ["N", "2i", 0.2443, 0.3587, 0.1995], ["H", "2i", 0.0629, 0.9374, 0.3088], ["H", "2i", 0.0715, 0.5356, 0.0936], ["H", "2i", 0.0924, 0.8881, 0.9199], ["H", "2i", 0.1109, 0.6352, 0.2089], ["H", "2i", 0.1045, 0.2997, 0.0284], ["H", "2i", 0.1876, 0.6697, 0.8463], ["H", "2i", 0.1758, 0.8714, 0.1336], ["H", "2i", 0.2061, 0.8392, 0.7438], ["H", "2i", 0.2891, 0.9212, 0.2238], ["H", "2i", 0.2596, 0.0729, -0.0127], ["H", "2i", 0.2949, 0.5305, 0.0524], ["H", "2i", 0.3016, 0.4643, 0.3376], ["H", "2i", 0.3341, 0.0481, 0.6982], ["H", "2i", 0.3217, 0.871, 0.4386], ["H", "2i", 0.3774, 0.6421, 0.4317], ["H", "2i", 0.4142, 0.0871, 0.1494], ["H", "2i", 0.4273, 0.2308, 0.3087], ["H", "2i", 0.4375, 0.2156, 0.0105], ["H", "2i", 0.4304, 0.7262, 0.5502], ["H", "2i", 0.4971, 0.364, 0.1859], ["S", "2i", 0.3511, 0.3185, 0.6678]], "relaxed_in": "r²SCAN+rVV10", "before_relaxation": {"source": "a measured one from the Crystallography Open Database", "space_group": "P-1", "cell": {"a": 8.397, "b": 8.702, "c": 11.024, "alpha": 85.48, "beta": 69.94, "gamma": 64.12}, "sites": [["Li", "2i", 0.0124, 0.342, 0.3277], ["C", "2i", 0.1123, 0.8202, 0.8286], ["C", "2i", 0.1443, 0.9792, 0.2328], ["C", "2i", 0.1706, 0.5269, 0.1186], ["C", "2i", 0.1753, 0.2156, 0.5498], ["C", "2i", 0.1942, 0.1751, 0.0744], ["C", "2i", 0.2752, 0.1759, 0.6341], ["C", "2i", 0.333, 0.2184, 0.1035], ["C", "2i", 0.3665, 0.3895, 0.2454], ["C", "2i", 0.4222, 0.7345, 0.4512], ["O", "2i", 0.2334, 0.482, 0.6452], ["O", "2i", 0.3817, 0.2793, 0.7877], ["N", "2i", 0.0601, 0.1524, 0.1931], ["N", "2i", 0.0885, 0.2514, 0.4817], ["N", "2i", 0.2376, 0.3773, 0.1903], ["H", "2i", 0.057, 0.969, 0.315], ["H", "2i", 0.082, 0.516, 0.083], ["H", "2i", 0.093, 0.903, 0.894], ["H", "2i", 0.113, 0.629, 0.182], ["H", "2i", 0.119, 0.273, 0.036], ["H", "2i", 0.17, 0.699, 0.849], ["H", "2i", 0.171, 0.889, 0.171], ["H", "2i", 0.203, 0.839, 0.748], ["H", "2i", 0.253, 0.961, 0.249], ["H", "2i", 0.262, 0.071, 0.011], ["H", "2i", 0.279, 0.537, 0.047], ["H", "2i", 0.292, 0.5, 0.307], ["H", "2i", 0.314, 0.078, 0.662], ["H", "2i", 0.342, 0.848, 0.449], ["H", "2i", 0.376, 0.657, 0.431], ["H", "2i", 0.407, 0.122, 0.152], ["H", "2i", 0.417, 0.277, 0.288], ["H", "2i", 0.431, 0.228, 0.021], ["H", "2i", 0.435, 0.717, 0.535], ["H", "2i", 0.475, 0.398, 0.179], ["S", "2i", 0.3536, 0.3084, 0.6648]]}}, "measured": ["The calculation began from the structure of COD 4313499 (Inorganic Chemistry, 2003, doi:10.1021/ic026194w)."], "notes_on_the_results": {"notes": ["DFT reaches this structure both by itself and after a learned potential has taken the relaxation's first steps. No distortion of lower symmetry was looked for, except any that an order of spins or orbitals brings, so the crystal may be unstable against one.", "Its volume ends 5% smaller than in the measured structure from which it began. The calculation leaves out thermal and zero-point expansion.", "The strongest bonds, judged by their lengths, form separate Li₂C₁₈O₄N₆H₄₀S₂ groups, and the shortest contact between those is H–H at 2.18 Å. Between atoms other than H it is C–O at 3.14 Å.", "No moments survive from a start with parallel spins.", "The band gap is indirect, from the zone-boundary point k = (0.5, 0.5, 0) to a point near k = (0.3, 0.44, 0.32). At their nearest, the two edges' k-points lie 0.30 Å⁻¹ apart. The least direct gap lies at a point near k = (0.4, 0.53, 0.08). Here k is in the reciprocal axes of the conventional cell."]}, "run_times": {"relaxation_and_ground_state": ["The learned potential PET-MAD, first guess at the structure, which DFT may not use (72 atoms): 61 s on 4 vCPUs (AMD EPYC).", "r²SCAN+rVV10 single point, 2 runs (72 atoms, 18 k-points, spin-polarised): 16 s each on 16 vCPUs (AMD EPYC).", "r²SCAN+rVV10 relaxation, 6 runs (72 atoms): from 10 s (18 k-points, 2 steps) to 52 s (18 k-points, 17 steps) on 16 vCPUs (AMD EPYC), summing to 3.0 min.", "r²SCAN+rVV10 single point with band energies, 3 runs (72 atoms, 18 k-points): from 11 s (bands at 15 k-points) to 35 s (bands at 98 k-points) on 16 vCPUs (AMD EPYC), summing to 64 s.", "Together these used 77 vCPU-minutes."]}}